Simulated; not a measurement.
{"formula": "La8In2Bi", "space_group": "C2/m", "property": "optical response and colour of a metal", "method": {"name": "r²SCAN", "program": "dft", "known_error": "In our tests on 21 metals, its reflectance near 633 nm missed the measured one by 4 percentage points in the median, but by 19 to 28 in copper, TiN and AuAl₂, and in an earlier test by 38 in VN."}, "notes": ["The spectrum is that of independent particles, without local fields or spin–orbit coupling. The free electrons' damping isn't calculated, but taken as 0.1 eV. The transitions between bands are smeared by 0.1 eV, and their lifetimes, which would smooth peaks and dips, are left out.", "A reflectance is a flat surface's at normal incidence, and the colour is that of its mirror reflection in daylight. They and ε are means over polarisations. The film is free-standing and has that mean ε, and the sunlight is AM1.5G. The sphere is far smaller than the wavelength, and a value for a range is a mean over photon energy.", "r²SCAN misplaces the f levels of La, so the transitions from or to them are unreliable.", "The lowest plasmon is taken as the first energy at which ε₁ rises through zero with an ε₂ under 2, or under 5 if that zero is sharp. The strongest peak of energy loss can lie far higher. Over 8 eV ε₁ often grazes zero, so the plasmon can be many eV wide, and another zero could have counted. Its energy hasn't been tested against measurement."], "structure": {"cell": {"a": 18.308, "b": 5.055, "c": 8.492, "beta": 110.62}, "sites": [["La", "4i", 0.1003, 0, 0.4386], ["La", "4i", 0.1723, 0, 0.9233], ["La", "4i", 0.3446, 0, 0.761], ["La", "4i", 0.4456, 0, 0.2626], ["In", "4i", 0.2803, 0, 0.3304], ["Bi", "2a", 0, 0, 0]], "relaxed_in": "r²SCAN", "starting_structure": "a calculated one from the Alexandria database"}, "values": {"unscreened_plasma_energy_of_free_electrons_eV": 2.08, "least_unscreened_plasma_energy_over_polarisations_eV": 1.89, "polarisation_of_plasmon_and_onset": "in the direction in which the crystal conducts best", "lowest_plasmon_eV": 10.09, "interband_onset_eV": null, "reflectance_percent": {"450 nm": 55, "550 nm": 63, "633 nm": 65, "650 nm": 65}, "permittivity_at_633_nm": {"ε1": -9.3, "ε2": 22}, "interband_ε2": {"0.5 eV": 84, "0.75 eV": 59, "1 eV": 48, "1.25 eV": 38, "1.5 eV": 32, "2 eV": 21, "3 eV": 10, "5 eV": 5.2}, "plasmonic_quality_−ε1/ε2_at_633_nm": 0.42, "colour_CIELAB": {"L*": 84, "a*": -2, "b*": 7, "C*": 7}, "sunlight_absorbed_by_an_opaque_piece_percent": 36, "daylight_through_a_10_nm_film_percent": 24, "width_of_hyperbolic_range_eV": 0.0, "absorption_of_a_small_sphere_in_water_um2_per_um3": {"400 to 700 nm": 19, "700 to 1350 nm": 4.1}, "mean_interband_ε2_from_800_to_2500_nm": 49}, "ground_state": {"method": "r²SCAN", "program": "dft", "energy_above_hull_meV_per_atom": 84, "magnetic_order": "none"}, "notes_on_the_results": {"notes": ["The free electrons' plasma energy is 2.08 eV (2.3 along b, 2.0 at 36° from c and 1.9 at 15° from a). The plasmon is given for light polarised in the direction in which the crystal conducts best. That polarisation's ε₁ first rises through zero at 0.13 eV, but with an ε₂ of 368 that is too damped to count as a plasmon. The lowest zero that is sharp, or has little loss, is the plasmon at 10.09 eV.", "For light polarised in the direction in which the crystal conducts best, the ε₂ of the transitions between bands is already over 1 at 0.3 eV, the lowest energy that is looked at, so no onset is given. A clear window, in which it stays under 1 just above the plasmon, is looked for only where the plasmon lies under 5 eV.", "At 633 nm, depending on the polarisation, the reflectance runs from 63 to 66%, a contrast of 4 points by the unrounded values.", "The absorption of a small sphere of it in water has no strong, clear peak between 0.5 and 5 eV, but rises to 101 μm² per μm³ by 5 eV. The sphere's plasmon needs ε₁ near −3.5 and a small ε₂.", "From 0.3 eV, the lowest energy that is looked at, to 1.07 eV, ε₁ is negative for one polarisation and positive for another. But to count as hyperbolic it has to be larger in size than ε₂ in both, and no such range is 0.05 eV wide. Within that stretch it comes nearest at 0.48 eV, where ε is −21 + 104i along b and 17 + 84i at 6° from c."]}, "run_times": {"this_property": ["r²SCAN single point with independent-particle optics (11 atoms, 160 k-points, 80-point k-mesh for the optics, 260 bands, k·p interpolation between the k-points): 85 s on 16 vCPUs (AMD EPYC)."]}}